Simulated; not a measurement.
{"formula": "AgZnIn2", "space_group": "Amm2", "property": "plasma frequency and Fermi velocity", "method": {"name": "r²SCAN", "program": "The DFT code and BoltzTraP2 26.3.1", "known_error": "In our tests on 28 metals, its plasma frequencies missed the measured ones by 13% in the median and were mostly too high, most of all in the magnets Fe and FeSn, at 1.7 and 2.6 times the measured."}, "notes": ["BoltzTraP2 interpolated the bands from 430 irreducible k-points. The sums over the Fermi surface are at 300 K, without spin–orbit coupling. The plasma frequency is Drude's, unscreened. All electrons are taken to have one mean free path λ, which isn't calculated. Correlations that make electrons heavier are left out."], "structure": {"cell": {"a": 4.367, "b": 3.758, "c": 10.162}, "sites": [["Ag", "2a", 0, 0, 0], ["Zn", "2b", 0.5, 0, 0.153], ["In", "2a", 0, 0, 0.7233], ["In", "2b", 0.5, 0, 0.4244]], "relaxed_in": "r²SCAN", "starting_structure": "a calculated one from the Alexandria database"}, "values": {"plasma_frequency_eV": 8.1, "rms_fermi_velocity_1e5_m_per_s": 13.1, "resistivity_times_mean_free_path_1e-16_ohm_m2": 10.2, "lowest_plasma_frequency_eV": 7.27, "highest_plasma_frequency_eV": 8.76, "resistivity_times_mean_free_path_along_best_axis_1e-16_ohm_m2": 8.76, "resistivity_times_mean_free_path_along_worst_axis_1e-16_ohm_m2": 12.5}, "ground_state": {"method": "r²SCAN", "program": "dft", "energy_above_hull_meV_per_atom": 65, "magnetic_order": "none"}, "notes_on_the_results": {"notes": ["The plasma frequency is 8.76 eV along b, 8.21 along a and 7.27 along c, with a root mean square of 8.10. On their own k-mesh, these sums have 0.30 states per eV and atom at the Fermi level.", "The resistivity times λ is 8.76 × 10⁻¹⁶ Ω m² along b, 10.1 along a and 12.5 along c, with a harmonic mean of 10.2."]}, "run_times": {"this_property": ["r²SCAN single point with band energies, 3 runs (4 atoms, 576 k-points): from 17 s (bands at 150 k-points) to 28 s (bands at 430 k-points) on 4 vCPUs (AMD EPYC), summing to 63 s.", "BoltzTraP2, band interpolation and Boltzmann transport, 2 runs (4 atoms, 5 bands): 13 s (150 irreducible k-points) and 14 s (430 irreducible k-points) on 4 vCPUs (AMD EPYC).", "Together these used 6.0 vCPU-minutes."]}}